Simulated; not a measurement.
{"formula": "Co2FeAl", "space_group": "P4/mmm", "property": "phonon spectrum", "method": {"name": "harmonic phonons by finite displacements in r²SCAN", "program": "The DFT code for the forces and phonopy 4.13 for the interpolation, with our own scripts for the force constants and sums", "known_error": "In our tests on crystals that r²SCAN makes magnetic metals, the highest optical frequency at Γ, without any longitudinal shift, was typically 4% from the measured one and at worst 19% (12 crystals), but it gave a stable ferromagnet (hcp Co) a large imaginary mode in two programs."}, "notes": ["The force constants are from frozen waves at 12 distinct wavevectors, on a superlattice that is at least 11 Å across.", "The electrons are smeared by 0.15 eV, which weakens any anomaly that comes from the Fermi surface.", "The sums over the modes are given whether or not the crystal survives to each temperature, and leave out anharmonicity, thermal expansion, the electrons' part and the spins' part.", "The k-points can move a metal's low modes far: in our tests a denser mesh raised one by half in one metal, and made a large imaginary one real in another.", "An instability that the Fermi surface causes between the calculated wavevectors could be missed, as could a weak one to a uniform strain.", "The Debye temperature is that of a Debye spectrum with the same mean frequency, and can lie far from the usual one, which rests on the sound waves.", "The dispersion's lines are in the reciprocal axes of the conventional cell, and run from Γ up to the wave that doubles the primitive cell. A point with * is interpolated, which is least sure for the lowest branches, and can make a real mode imaginary.", "The remaining notes are on the crystal's structure and ground state.", "r²SCAN puts the magnetic metals Cr, Fe and Co too low in energy beside many of their compounds, so one that has been made can seem unstable, most of all where that element is among its competing phases.", "r²SCAN can give a metal moments that are too large, or that the real one lacks, and can choose the wrong order."], "structure": {"cell": {"a": 2.843, "c": 5.649}, "sites": [["Co", "2g", 0, 0, 0.241], ["Fe", "1c", 0.5, 0.5, 0], ["Al", "1d", 0.5, 0.5, 0.5]], "relaxed_in": "r²SCAN", "starting_structure": "a calculated one from the Open Quantum Materials Database"}, "values": {"has_imaginary_modes": false, "highest_frequency_cm-1": 384, "optical_frequencies_at_gamma_cm-1": [217, 217, 245, 245, 272, 298, 317, 317, 362], "frequencies_at_zone_boundary_cm-1": {"Z": [118, 118, 145, 145, 153, 205, 266, 266, 316, 316, 316, 380], "X": [182, 195, 211, 213, 214, 222, 247, 262, 285, 327, 360, 384], "M": [188, 188, 216, 223, 251, 251, 260, 291, 291, 327, 376, 376], "R": [192, 208, 209, 211, 213, 221, 229, 284, 286, 319, 352, 382], "A": [210, 210, 218, 227, 227, 233, 263, 302, 302, 322, 371, 371]}, "dispersion_cm-1": {"(ζ, 0, 0)": {"ζ = 0": [0, 0, 0, 217, 217, 245, 245, 272, 298, 317, 317, 362], "ζ = 1/8*": [65, 66, 95, 215, 218, 234, 242, 285, 293, 314, 334, 361], "ζ = 1/4": [127, 129, 173, 207, 218, 220, 236, 278, 305, 309, 360, 364], "ζ = 3/8*": [178, 179, 197, 198, 222, 228, 238, 261, 293, 325, 360, 381], "ζ = 1/2": [182, 195, 211, 213, 214, 222, 247, 262, 285, 327, 360, 384]}, "(ζ, ζ, 0)": {"ζ = 0": [0, 0, 0, 217, 217, 245, 245, 272, 298, 317, 317, 362], "ζ = 1/8*": [75, 92, 138, 212, 221, 223, 253, 287, 289, 327, 331, 359], "ζ = 1/4": [132, 166, 208, 209, 233, 236, 265, 270, 298, 343, 345, 350], "ζ = 3/8*": [173, 207, 218, 218, 241, 247, 249, 285, 295, 337, 366, 367], "ζ = 1/2": [188, 188, 216, 223, 251, 251, 260, 291, 291, 327, 376, 376]}, "(0, 0, ζ)": {"ζ = 0": [0, 0, 0, 217, 217, 245, 245, 272, 298, 317, 317, 362], "ζ = 1/8*": [34, 34, 48, 207, 207, 250, 250, 264, 301, 317, 317, 365], "ζ = 1/4*": [67, 67, 93, 187, 187, 245, 259, 259, 307, 317, 317, 372], "ζ = 3/8*": [98, 98, 132, 163, 163, 221, 264, 264, 313, 316, 316, 378], "ζ = 1/2": [118, 118, 145, 145, 153, 205, 266, 266, 316, 316, 316, 380]}}, "density_of_states": {"bin_width_cm-1": 20, "percent_of_modes": [0, 0, 0, 0, 1, 1, 2, 3, 5, 8, 14, 11, 11, 7, 7, 8, 5, 9, 6, 1]}, "mean_frequency_cm-1": 254, "mean_frequency_by_element_cm-1": {"Co": 227, "Fe": 244, "Al": 320}, "debye_temperature_of_the_mean_frequency_K": 488, "widest_gap_cm-1": 0, "zero_point_energy_meV_per_atom": 47.3, "vibrational_free_energy_meV_per_atom": {"50 K": 47, "100 K": 46, "200 K": 36, "298 K": 17, "600 K": -81, "1000 K": -270}, "vibrational_entropy_J_per_K_mol_atoms": {"50 K": 0.6, "100 K": 4.2, "200 K": 14.4, "298 K": 22.6, "600 K": 38.8, "1000 K": 51.3}, "isochoric_heat_capacity_J_per_K_mol_atoms": {"50 K": 2.0, "100 K": 9.7, "200 K": 18.9, "298 K": 21.9, "600 K": 24.1, "1000 K": 24.6}, "isochoric_specific_heat_at_298_K_J_per_g_K": 0.436, "mean_on_site_force_constant_N_per_m": {"Co": 189, "Fe": 207, "Al": 168}, "rms_displacement_along_one_axis_at_298_K_Å": {"Co": 0.059, "Fe": 0.057, "Al": 0.063}, "rms_displacement_along_one_axis_at_0_K_Å": {"Co": 0.037, "Fe": 0.037, "Al": 0.046}, "rms_displacement_by_axis_at_298_K_Å": {"Co": {"c": 0.058, "perpendicular to c": 0.059}, "Fe": {"c": 0.058, "perpendicular to c": 0.057}, "Al": {"c": 0.063, "perpendicular to c": 0.063}}}, "ground_state": {"method": "r²SCAN", "program": "dft", "energy_above_hull_meV_per_atom": 34, "magnetic_order": "ferromagnetic"}, "notes_on_the_results": {"notes": ["The zone's boundary is listed only where a wave doubles the cell. The softest mode there has 54% of its kinetic energy on Co and 46% on Fe, and moves the atoms mostly perpendicular to c. Fe moves furthest.", "The spectrum has no gap wider than 6 cm⁻¹.", "The forces are those of its calculated ferromagnetic order at 0 K.", "The remaining notes are on the crystal's structure and ground state.", "The crystal lies 34 meV per atom above another structure of this formula, one from the Materials Project in space group Fm-3m."]}, "run_times": {"this_property": ["r²SCAN single point (4 atoms, 3,072 k-points, spin-polarised): 28 s on 4 vCPUs (AMD EPYC).", "r²SCAN single point, 30 runs (spin-polarised): from 38 s (4 atoms, 3,072 k-points) to 2.9 min (16 atoms, 768 k-points) on 16 vCPUs (AMD EPYC), summing to 50 min.", "phonopy, phonon spectrum and thermal properties from given force constants (4 atoms): 1 s on 4 vCPUs (AMD EPYC).", "phonopy, phonon density of states from given force constants (4 atoms): 1 s on 4 vCPUs (AMD EPYC).", "phonopy, phonon dispersion from given force constants (4 atoms): 1 s on 4 vCPUs (AMD EPYC).", "Together these used 13 vCPU-hours."]}}